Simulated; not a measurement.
{"formula": "C12H15ClN2O5", "space_group": "P-1", "property": "refractive index and optical absorption", "method": {"name": "r²SCAN+rVV10 by independent particles, moved to HSE06's gap, without excitons, local fields, phonons or spin–orbit coupling", "program": "dft", "known_error": "In our tests on three crystals of molecules or rare-gas atoms the refractive index was 6 to 9% too high, partly because their relaxed cells are denser than the measured ones."}, "notes": ["Local fields, which are strong in a molecule or a molecular ion, would lower the index most along its bonds, and can halve the birefringence, though they hardly changed a carbonate's.", "The onsets rest on HSE06's gap, which is too narrow in such crystals, and leave out excitons, which lower a real edge and so take back much of that error, or reverse it. In our two tests, that gap lay 0.3 and 0.4 eV above the measured edge of absorption.", "Coordinates of k are in the reciprocal axes of the conventional cell.", "The remaining notes are on the crystal's structure and ground state.", "In a crystal of molecules, the gap in r²SCAN+rVV10 was typically 35 to 45% narrower than by G₀W₀ in our tests."], "structure": {"cell": {"a": 7.953, "b": 8.529, "c": 9.847, "alpha": 89.58, "beta": 81.57, "gamma": 100.43}, "sites": [["C", "2i", 0.0236, 0.1508, 0.2949], ["C", "2i", 0.0599, 0.5889, 0.6918], ["C", "2i", 0.0289, 0.4476, 0.1748], ["C", "2i", 0.0581, 0.7391, 0.6329], ["C", "2i", 0.1058, 0.1858, 0.1599], ["C", "2i", 0.1089, 0.3365, 0.102], ["C", "2i", 0.1874, 0.0639, 0.0811], ["C", "2i", 0.3695, 0.7041, 0.8886], ["C", "2i", 0.4465, 0.2376, 0.3716], ["C", "2i", 0.4591, 0.3889, 0.306], ["C", "2i", 0.4454, 0.586, 0.8284], ["C", "2i", 0.5241, 0.1241, 0.3047], ["H", "2i", 0.0224, 0.0366, 0.3437], ["H", "2i", 0.022, 0.1669, 0.777], ["H", "2i", 0.0309, 0.5642, 0.1294], ["H", "2i", 0.1422, 0.3869, 0.6777], ["H", "2i", 0.2018, 0.1993, 0.8205], ["H", "2i", 0.1737, 0.3657, -0.002], ["H", "2i", 0.2956, 0.6916, 0.9905], ["H", "2i", 0.31, 0.4878, 0.4579], ["H", "2i", 0.3742, 0.2116, 0.4739], ["H", "2i", 0.3355, 0.8346, 0.1722], ["H", "2i", 0.3311, 0.9363, 0.8741], ["H", "2i", 0.3929, 0.6079, 0.3106], ["H", "2i", 0.4342, 0.473, 0.8828], ["H", "2i", 0.516, 0.0056, 0.3479], ["H", "2i", 0.4742, 0.1869, 0.8736], ["O", "2i", 0.1414, 0.2228, 0.7453], ["O", "2i", 0.1461, 0.488, 0.6215], ["O", "2i", 0.1723, 0.9264, 0.1352], ["O", "2i", 0.2685, 0.102, 0.9607], ["O", "2i", 0.4251, 0.7785, 0.1959], ["N", "2i", 0.3869, 0.5044, 0.3655], ["N", "2i", 0.3855, 0.847, 0.8233], ["Cl", "2i", 0.1668, 0.7894, 0.4681]], "relaxed_in": "r²SCAN+rVV10", "starting_structure": "a measured one from the Crystallography Open Database"}, "values": {"refractive_index_at_long_wavelengths": 1.76, "electronic_permittivity": 3.1, "refractive_index_at_589_nm": 1.81, "refractive_index_at_589_nm_by_polarisation": {"at 33° from a": 1.5, "at 45° from c": 1.85, "at 43° from b": 2.04}, "birefringence_at_long_wavelengths": 0.473, "birefringence_at_589_nm": 0.549, "abbe_number": 20, "onset_of_direct_absorption_at_1_per_μm_eV": 4.39, "onset_above_band_gap_eV": 0.05, "onset_of_direct_absorption_at_10_per_μm_eV": 4.47, "direct_absorption_at_589_nm_per_μm": 0, "efficiency_of_an_ideal_solar_cell_0.5_μm_thick_by_direct_absorption_percent": 0.0}, "ground_state": {"method": "r²SCAN+rVV10", "program": "dft", "energy_above_hull_meV_per_atom": 182, "magnetic_order": "none"}, "notes_on_the_results": {"notes": ["Every transition is moved up by 0.80 eV, which makes the least direct gap 4.34 eV, as in HSE06. That is also its band gap.", "The transition across r²SCAN+rVV10's least direct gap, at the zone-boundary point k = (0, 0, 0.5), is forbidden or nearly so: its Kane energy 2|p|²/m is under 0.01 eV. The first transition at that point whose mean Kane energy is 1 eV or more lies 0.20 eV higher.", "Some polarisation reaches 1 per μm at 4.37 eV, and at 4.56 eV all of them do, a spread of 0.19 eV. The first polarisation lies at 37° from b and the last at 35° from a, 84° apart.", "Up to 11 eV, the mean ε₂, smoothed by 0.1 eV, has 6 peaks, of which the lowest in energy and the most prominent are 4.6 at 4.6 eV, 4.5 at 5.1 eV, 3.2 at 6.2 eV and 1.7 at 8.7 eV.", "The remaining notes are on the crystal's structure and ground state.", "Its volume ends 10% smaller and its cell's b ends 7% shorter than in the measured structure from which it began. The calculation leaves out thermal and zero-point expansion."]}, "run_times": {"this_property": ["HSE06 single point with band energies (70 atoms, 12 k-points, bands at 6 k-points): 54 s on 32 vCPUs (Intel Xeon).", "r²SCAN+rVV10 single point with independent-particle optics (70 atoms, 30 k-points, 272 bands, k·p interpolation between the k-points): 35 s on 16 vCPUs (AMD EPYC).", "r²SCAN+rVV10 single point with independent-particle optics (70 atoms, 30 k-points, 1 k-point for the optics, 103 empty bands): 21 s on 16 vCPUs (AMD EPYC).", "Together these used 44 vCPU-minutes."]}}